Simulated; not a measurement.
{"formula": "Ba2In2O5", "space_group": "P4/mmm", "property": "elastic stiffness", "method": {"name": "r²SCAN, from the stresses under strains of about 1% with the atoms relaxed, at 0 K", "program": "dft", "known_error": "In our tests of r²SCAN on semiconductors and insulators without moments, the bulk modulus was typically 6% from the measured one (167 crystals), and the shear modulus 4%, mostly too high (57)."}, "notes": ["The constants are the independent ones, in Voigt's notation, with x along a and y in the plane of a and b.", "The first three moduli are a polycrystal's, as Hill's means of Reuss's and Voigt's bounds, and they give the sound speeds and the Debye temperature. The hydrostatic bulk modulus is a single crystal's, in the limit of zero pressure. The minimum conductivity is Cahill's estimate of what vibrations alone would carry in the same solid fully disordered, at high temperature, and isn't the crystal's.", "An elastically stable crystal can still have unstable vibrations.", "The remaining notes are on the crystal's structure and ground state.", "The gap of an oxide of Zn, Cd, In or tetravalent Sn in r²SCAN is often half the real one."], "caution": "Some of these results are doubtful; see the notes after them.", "structure": {"cell": {"a": 4.212, "c": 8.351}, "sites": [["Ba", "1a", 0, 0, 0], ["Ba", "1b", 0, 0, 0.5], ["In", "2h", 0.5, 0.5, 0.2465], ["O", "1c", 0.5, 0.5, 0], ["O", "4i", 0, 0.5, 0.2838]], "relaxed_in": "r²SCAN", "starting_structure": "a calculated one from the Open Quantum Materials Database"}, "values": {"bulk_modulus_GPa": 108, "shear_modulus_GPa": 37.9, "young_modulus_GPa": 102, "poisson_ratio": 0.34, "elastically_stable": true, "elastic_constants_GPa": {"C11": 169, "C12": 148, "C13": 59.3, "C33": 140, "C44": 41.7, "C66": 80.1}, "density_g_per_cm3": 6.55, "hydrostatic_bulk_modulus_GPa": 104, "bulk_modulus_bounds_GPa": [104, 112], "shear_modulus_bounds_GPa": [29.0, 46.8], "universal_anisotropy_index": 3.1, "bulk_over_shear_modulus": 2.85, "young_moduli_along_x_y_z_GPa": [39.6, 39.6, 118], "linear_compressibilities_along_x_y_z_per_TPa": [2.17, 2.17, 5.29], "longitudinal_sound_speed_km_per_s": 4.92, "transverse_sound_speed_km_per_s": 2.41, "mean_sound_speed_km_per_s": 2.7, "debye_temperature_K": 316, "minimum_lattice_thermal_conductivity_W_per_m_K": 0.84}, "ground_state": {"method": "r²SCAN", "program": "dft", "energy_above_hull_meV_per_atom": 44, "magnetic_order": "none"}, "notes_on_the_results": {"notes": ["The crystal is so anisotropic that its polycrystal's shear modulus, and what follows from that, is only a rough guide.", "The remaining notes are on the crystal's structure and ground state.", "Another structure of this formula, one from the Materials Project in space group Ima2, lies 43 meV per atom below the crystal."]}, "run_times": {"this_property": ["r²SCAN relaxation in a fixed cell for the elastic constants, 5 runs (9 atoms, 384 k-points): from 7 s (2 steps) to 35 s (5 steps) on 16 vCPUs, summing to 1.8 min.", "r²SCAN single point for the elastic constants (9 atoms, 384 k-points): 19 s on 4 vCPUs (Intel Xeon).", "Together these used 30 vCPU-minutes."]}}